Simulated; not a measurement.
{"formula": "YAgSi", "space_group": "Pnma", "property": "plasma frequency and Fermi velocity", "method": {"name": "r²SCAN", "program": "The DFT code and BoltzTraP2 26.3.1", "known_error": "In our tests on 28 metals, its plasma frequencies missed the measured ones by 13% in the median and were mostly too high, most of all in the magnets Fe and FeSn, at 1.7 and 2.6 times the measured."}, "notes": ["BoltzTraP2 interpolated the bands from 1001 irreducible k-points. The sums over the Fermi surface are at 300 K, without spin–orbit coupling. The plasma frequency is Drude's, unscreened. All electrons are taken to have one mean free path λ, which isn't calculated. Correlations that make electrons heavier are left out."], "caution": "Some of these results are doubtful; see the notes after them.", "values": {"plasma_frequency_eV": 1.46, "rms_fermi_velocity_1e5_m_per_s": 3.69, "resistivity_times_mean_free_path_1e-16_ohm_m2": 90.7, "lowest_plasma_frequency_eV": 0.88, "highest_plasma_frequency_eV": 1.88, "resistivity_times_mean_free_path_along_best_axis_1e-16_ohm_m2": 56.3, "resistivity_times_mean_free_path_along_worst_axis_1e-16_ohm_m2": 214}, "structure": {"cell": {"a": 7.133, "b": 4.213, "c": 8.01}, "sites": [["Y", "4c", 0.0223, 0.25, 0.1867], ["Ag", "4c", 0.1474, 0.25, 0.5606], ["Si", "4c", 0.2573, 0.25, 0.8803]], "relaxed_in": "r²SCAN", "starting_structure": "a calculated one from the Open Quantum Materials Database"}, "ground_state": {"method": "r²SCAN", "program": "dft", "energy_above_hull_meV_per_atom": 16, "magnetic_order": "none"}, "notes_on_the_results": {"notes": ["The plasma frequency is 1.88 eV along b, 1.45 along c and 0.88 along a, with a root mean square of 1.46. On their own k-mesh, these sums have 0.12 states per eV and atom at the Fermi level.", "The resistivity times λ is 56.3 × 10⁻¹⁶ Ω m² along b, 93.7 along c and 214 along a, with a harmonic mean of 90.7.", "In this method it has few carriers, whose number rests on a slight overlap of the bands, so these figures are only rough.", "The remaining notes are on the crystal's structure and ground state.", "The crystal lies 16 meV per atom above another structure of this formula, one from the Materials Project in space group P-62m."]}, "run_times": {"this_property": ["r²SCAN single point with band energies, 7 runs (12 atoms, 200 k-points): from 6 s (bands at 69 k-points) to 50 s (bands at 320 k-points) on 16 vCPUs, summing to 2.7 min.", "BoltzTraP2, band interpolation and Boltzmann transport, 4 runs (12 atoms): from 2 s (4 bands, 69 irreducible k-points) to 6 s (5 bands, 1,001 irreducible k-points) on 4 vCPUs (AMD EPYC), summing to 13 s.", "Together these used 44 vCPU-minutes."]}}